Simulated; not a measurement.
{"subject": "A step of wet etching: the Ge–O bond of GeCl₂(OH)–OGeH₃, attacked in water by HF, with 3 further water molecules", "context": "The cluster is a free molecule that stands for one site of GeO₂, with no lattice to hold it. The etchant is met in dilute HF. Clusters and etchants are crossed systematically, so this needn't be a workable etch, and one step's rate isn't a film's etch rate.", "cluster_smiles": "[OH][Ge:1]([Cl])([Cl])[O:2][GeH3]", "etchant_smiles": "[FH:3]", "numbered_atoms": "1 is the centre, 2 leaves it, and 3 or an atom like it attacks. Protons on N, O, S and halogens are free to move, so the names are of the starting forms.", "total_charge": 0, "method": {"search": "A learned potential (OrbMol-v2), with a correction for the solvent that we fitted to DFT, searched at random for the complexes, intermediates and saddles, with protons passing directly or by way of the other molecules. It kept only paths on which the named etchant breaks the named bond, though a water may bind the centre too, and which leave the cluster's other bonds whole. So an attack by another of the molecules, on another bond or on a capping group may be faster. Most of that search ran on a quicker network that we taught to copy the potential, which then refined the lowest. All structures are closed shells, so no path by way of radicals, or of the solid's own electrons and holes, was searched.", "structures_and_vibrations": "B3LYP-D4 in PySCF, in a C-PCM continuum of water with SMD's radii (but at least 2 Å for metals), then converged the lowest candidates, followed each saddle downhill to both its ends by relaxations in short steps, and gave the vibrations, by differences of its forces. Its basis is def2-SVP on H to F, and def2-TZVP on heavier atoms without the main groups' f functions, with diffuse functions on N, chalcogens and halogens. Every structure, vibration and energy here is from DFT or beyond. ", "energies": "Final energies are single points by PySCF, in the def2-TZVPD basis with density fitting, in SMD's continuum of water at 25 °C, with SMD18's radii for Br and I and at least 2 Å for each metal. Elements past Kr have def2's scalar-relativistic core potentials, and there is no other relativity, no spin–orbit coupling and no counterpoise correction. The second continuum is C-PCM, with 1.2 times the van der Waals radii (1.32 Å for H, and at least 2.4 Å for metals) and no surface tensions. The values in a vacuum are on the same structures. There most ions with two or more negative charges don't bind their last electrons, which only the basis holds in. CCSD(T) is a composite estimate of its basis limit in a vacuum, with ωB97M-V's solvation energy added: Hartree–Fock in quadruple zeta, MP2's correlation extrapolated from triple and quadruple zeta (both by PySCF), and Psi4's DLPNO-CCSD(T) less its local MP2 in triple zeta, with its normal cut-offs, but for a tight one on pairs and looser ones on triples. The bases are jun-cc-pV(n+d)Z for H, B to F and Al to Cl, cc-pwCVnZ for the d block, and aug-cc-pwCVnZ less its highest diffuse shell for the heavier p block, with core potentials from Cu on. The d block's outer cores and the heavier p block's d shells are correlated, and other cores are frozen. On 14 small reactions of ours, the local approximation was 0.014 eV (0.6% of their mean size) from canonical CCSD(T) on average, and at most 0.04 eV (3%), and bound every complex a little too weakly.", "charges_and_bond_orders": "Charges, Wiberg's bond orders (both in intrinsic atomic orbitals) and frontier levels are ωB97M-V's in SMD. Atoms are numbered by their lines in that point's own structure, and angles are in degrees.", "free_energies": "A free energy adds to each method's energy the zero-point and thermal terms of a rigid rotor and harmonic oscillator, with Grimme's free-rotor entropy for soft modes, at 1 mol/L. Each state is the lowest arrangement that was found for it, with no symmetry number or entropy of conformers, so values are for one bond. Changes of conformer and of hydrogen bonds, the moves of protons away from an intermediate's centre or within the reactants' and products' complexes, and a metal's uptake of water are all taken to be fast.", "barriers_and_rates": "The barrier is the largest rise in free energy along the path, from the separate reactants, their complex, or any intermediate that is reached before that rise's top. B3LYP-D4, with estimated thermal terms, judges which minima off the path are so reached. But where such a minimum seemed deep enough to raise the barrier, and its way in lay within about 30 kJ/mol of that top, ωB97M-V at 25 °C settles it for all methods. Every method's barrier is along the path that is lowest by ωB97M-V, which needn't be its own lowest. Rates are Eyring's, with no tunnelling or recrossing. The continuum is that of pure water at 25 °C at every temperature, which is a rough stand-in for a hot or concentrated bath, and its own entropy is counted in the energy. Bringing molecules together costs a gas's entropy here, so a barrier from the separate reactants probably grows too fast with temperature, by roughly 15 kJ/mol in 100 K, and these rates give no reliable activation energy."}, "known_errors": "These calculations missed their check against measurements, in every method. On 31 measured rates of molecules in water, ωB97M-V's barriers are 13 kJ/mol (17%) off on average, which is over a hundredfold in rate. It orders 49 of 53 clearly different pairs of molecules' rates rightly, but its differences are about as far off as the measured ones are large. Against 19 etch rates of Si, Ge and their compounds, each taken as one site's barrier, it's 27 kJ/mol (30%) off, and orders only 16 of 21 clear pairs rightly, so it doesn't predict selectivities. Its 22 activation energies are 30 kJ/mol (51%) too low on average. No molecule tested an oxidation, fluoride's attack on Si, or any bond of Si or Ge but Si–O, and nothing tested HfO₂, ZrO₂, a low-k film or any III–V compound but AlN. In our own tests, three new searches in place of the one, with an earlier and less thorough way of following them up, moved 102 barriers by 4 kJ/mol (6%) on average, 13 of them by over 10, and by at most 26. Converging and vibrating the structures again in a triple-zeta basis on every atom moved 21 smaller cases' barriers by 1.2 kJ/mol (1.4%) on average, and by at most 4. The forces leave out the grid's response. Adding it, on a finer grid, moved 34 structures' free energies by 0.3 kJ/mol on average (0.4% of a typical barrier), and by at most 3.", "separate_reactants": {"about": "The zero of every level is the cluster alone at 1 mol/L, and the etchant together with its waters at 1 mol/L, each in the continuum.", "cluster": {"centre": "Ge2", "centre's_charge": 1.45, "centre's_neighbours": [{"atoms": "Ge2–O5", "group": "O(Ge), which leaves", "length_ang": 1.736, "bond_order": 0.85, "charge": -0.92, "hydrogen_bonds_accepted": 0}, {"atoms": "Ge2–O1", "group": "OH", "length_ang": 1.766, "bond_order": 0.8, "charge": -0.84, "hydrogen_bonds_accepted": 0, "angle_from_the_leaving_atom": 105}, {"atoms": "Ge2–Cl3", "group": "Cl", "length_ang": 2.168, "bond_order": 0.84, "charge": -0.33, "hydrogen_bonds_accepted": 0, "angle_from_the_leaving_atom": 112}, {"atoms": "Ge2–Cl4", "group": "Cl", "length_ang": 2.168, "bond_order": 0.84, "charge": -0.33, "hydrogen_bonds_accepted": 0, "angle_from_the_leaving_atom": 112}], "highest_filled_eV": -11.088, "lowest_empty_eV": 0.203, "imaginary_modes_counted_as_real_per_cm": ["27i"]}, "etchant_with_its_waters": {"molecules": "HF + 3 H₂O", "highest_filled_eV": -11.694}}, "mechanism": "associative: the centre takes a new group, and the bond breaks afterwards", "lowest_path_found": [{"point": "the reactants' complex", "molecules": "Ge₂H₄O₂Cl₂ + HF + 3 H₂O", "free_energy_at_25_C_kJ_per_mol": {"ωB97M-V": 20.2, "PBE0-D3(BJ)": 14.7, "r²SCAN-D4": 14.1, "LC-ωPBE-D3(BJ)": 19.1, "ωB97M-V in C-PCM": 23.3}, "energy_without_thermal_terms_by_ωB97M-V_kJ_per_mol": -35.0, "centre": "Ge2", "centre's_charge": 1.43, "centre's_neighbours": [{"atoms": "Ge2–O5", "group": "O(Ge), which leaves", "length_ang": 1.753, "bond_order": 0.8, "charge": -0.9, "hydrogen_bonds_accepted": 1}, {"atoms": "Ge2–O1", "group": "OH", "length_ang": 1.757, "bond_order": 0.82, "charge": -0.84, "hydrogen_bonds_accepted": 1, "angle_from_the_leaving_atom": 111}, {"atoms": "Ge2–Cl3", "group": "Cl", "length_ang": 2.166, "bond_order": 0.85, "charge": -0.32, "hydrogen_bonds_accepted": 0, "angle_from_the_leaving_atom": 110}, {"atoms": "Ge2–Cl4", "group": "Cl", "length_ang": 2.157, "bond_order": 0.87, "charge": -0.32, "hydrogen_bonds_accepted": 0, "angle_from_the_leaving_atom": 111}]}, {"point": "saddle 1", "what": "Between the two ends of its descents, Ge2–F7 forms, H15 moves from F7 to O9 and H19 moves from O9 to O8.", "unstable_mode_per_cm": "159i", "that_mode_mostly_changes": ["Ge2–F7", "F7–H15", "O9–H15"], "free_energy_at_25_C_kJ_per_mol": {"ωB97M-V": 31.8, "PBE0-D3(BJ)": 35.1, "r²SCAN-D4": 26.7, "LC-ωPBE-D3(BJ)": 34.1, "ωB97M-V in C-PCM": 32.5}, "energy_without_thermal_terms_by_ωB97M-V_kJ_per_mol": -23.7, "centre": "Ge2", "centre's_charge": 1.43, "centre's_neighbours": [{"atoms": "Ge2–O5", "group": "O(Ge), which leaves", "length_ang": 1.757, "bond_order": 0.79, "charge": -0.9, "hydrogen_bonds_accepted": 1}, {"atoms": "Ge2–O1", "group": "OH", "length_ang": 1.773, "bond_order": 0.79, "charge": -0.84, "hydrogen_bonds_accepted": 0, "angle_from_the_leaving_atom": 121}, {"atoms": "Ge2–Cl3", "group": "Cl", "length_ang": 2.172, "bond_order": 0.84, "charge": -0.33, "hydrogen_bonds_accepted": 0, "angle_from_the_leaving_atom": 113}, {"atoms": "Ge2–Cl4", "group": "Cl", "length_ang": 2.199, "bond_order": 0.8, "charge": -0.38, "hydrogen_bonds_accepted": 0, "angle_from_the_leaving_atom": 101}, {"atoms": "Ge2–F7", "group": "F", "length_ang": 2.43, "bond_order": 0.14, "charge": -0.6, "hydrogen_bonds_accepted": 1, "angle_from_the_leaving_atom": 81}], "other_changing_bonds": [{"atoms": "F7–H15", "length_ang": 1.175, "bond_order": 0.37}, {"atoms": "O8–H19", "length_ang": 1.55, "bond_order": 0.18}, {"atoms": "O9–H15", "length_ang": 1.171, "bond_order": 0.45}, {"atoms": "O9–H19", "length_ang": 1.024, "bond_order": 0.65}]}, {"point": "intermediate 1", "what": "an adduct", "molecules": "Ge₂H₄O₂Cl₂F⁻ + H₃O⁺ + 2 H₂O", "free_energy_at_25_C_kJ_per_mol": {"ωB97M-V": 17.0, "PBE0-D3(BJ)": 19.0, "r²SCAN-D4": 8.5, "LC-ωPBE-D3(BJ)": 23.2, "ωB97M-V in C-PCM": 22.0}, "energy_without_thermal_terms_by_ωB97M-V_kJ_per_mol": -53.0, "centre": "Ge2", "centre's_charge": 1.48, "centre's_neighbours": [{"atoms": "Ge2–O5", "group": "O(Ge), which leaves", "length_ang": 1.791, "bond_order": 0.72, "charge": -0.89, "hydrogen_bonds_accepted": 1}, {"atoms": "Ge2–O1", "group": "OH", "length_ang": 1.807, "bond_order": 0.72, "charge": -0.82, "hydrogen_bonds_accepted": 1, "angle_from_the_leaving_atom": 119}, {"atoms": "Ge2–Cl3", "group": "Cl", "length_ang": 2.358, "bond_order": 0.59, "charge": -0.5, "hydrogen_bonds_accepted": 0, "angle_from_the_leaving_atom": 93}, {"atoms": "Ge2–Cl4", "group": "Cl", "length_ang": 2.202, "bond_order": 0.81, "charge": -0.36, "hydrogen_bonds_accepted": 0, "angle_from_the_leaving_atom": 118}, {"atoms": "Ge2–F7", "group": "F", "length_ang": 1.858, "bond_order": 0.47, "charge": -0.61, "hydrogen_bonds_accepted": 1, "angle_from_the_leaving_atom": 90}]}, {"point": "saddle 2", "what": "Between the two ends of its descents, H20 moves from O10 to O5.", "unstable_mode_per_cm": "284i", "that_mode_mostly_changes": ["O10–H20", "O5–H20"], "free_energy_at_25_C_kJ_per_mol": {"ωB97M-V": 18.2, "PBE0-D3(BJ)": 22.3, "r²SCAN-D4": 11.7, "LC-ωPBE-D3(BJ)": 22.6, "ωB97M-V in C-PCM": 15.8}, "energy_without_thermal_terms_by_ωB97M-V_kJ_per_mol": -39.2, "centre": "Ge2", "centre's_charge": 1.48, "centre's_neighbours": [{"atoms": "Ge2–O5", "group": "OH(Ge), which leaves", "length_ang": 1.84, "bond_order": 0.62, "charge": -0.8, "hydrogen_bonds_accepted": 0}, {"atoms": "Ge2–O1", "group": "OH", "length_ang": 1.803, "bond_order": 0.73, "charge": -0.82, "hydrogen_bonds_accepted": 1, "angle_from_the_leaving_atom": 121}, {"atoms": "Ge2–Cl3", "group": "Cl", "length_ang": 2.281, "bond_order": 0.68, "charge": -0.45, "hydrogen_bonds_accepted": 0, "angle_from_the_leaving_atom": 91}, {"atoms": "Ge2–Cl4", "group": "Cl", "length_ang": 2.201, "bond_order": 0.81, "charge": -0.36, "hydrogen_bonds_accepted": 0, "angle_from_the_leaving_atom": 117}, {"atoms": "Ge2–F7", "group": "F", "length_ang": 1.852, "bond_order": 0.48, "charge": -0.62, "hydrogen_bonds_accepted": 0, "angle_from_the_leaving_atom": 86}], "other_changing_bonds": [{"atoms": "O5–H20", "length_ang": 1.144, "bond_order": 0.48}, {"atoms": "O10–H20", "length_ang": 1.282, "bond_order": 0.35}]}, {"point": "intermediate 2", "what": "an adduct", "molecules": "Ge₂H₅O₂Cl₂F + 3 H₂O", "free_energy_at_25_C_kJ_per_mol": {"ωB97M-V": 17.9, "PBE0-D3(BJ)": 24.2, "r²SCAN-D4": 17.4, "LC-ωPBE-D3(BJ)": 21.7, "ωB97M-V in C-PCM": 19.6}, "energy_without_thermal_terms_by_ωB97M-V_kJ_per_mol": -47.3, "centre": "Ge2", "centre's_charge": 1.47, "centre's_neighbours": [{"atoms": "Ge2–O5", "group": "OH(Ge), which leaves", "length_ang": 1.958, "bond_order": 0.46, "charge": -0.79, "hydrogen_bonds_accepted": 0}, {"atoms": "Ge2–O1", "group": "OH", "length_ang": 1.793, "bond_order": 0.73, "charge": -0.82, "hydrogen_bonds_accepted": 1, "angle_from_the_leaving_atom": 87}, {"atoms": "Ge2–Cl3", "group": "Cl", "length_ang": 2.193, "bond_order": 0.81, "charge": -0.34, "hydrogen_bonds_accepted": 0, "angle_from_the_leaving_atom": 89}, {"atoms": "Ge2–Cl4", "group": "Cl", "length_ang": 2.19, "bond_order": 0.82, "charge": -0.35, "hydrogen_bonds_accepted": 0, "angle_from_the_leaving_atom": 90}, {"atoms": "Ge2–F7", "group": "F", "length_ang": 1.836, "bond_order": 0.52, "charge": -0.62, "hydrogen_bonds_accepted": 0, "angle_from_the_leaving_atom": 178}]}, {"point": "saddle 3", "what": "Between the two ends of its descents, Ge2–O5 breaks.", "unstable_mode_per_cm": "7i", "that_mode_mostly_changes": ["Ge2–O5"], "free_energy_at_25_C_kJ_per_mol": {"ωB97M-V": 40.9, "PBE0-D3(BJ)": 41.6, "r²SCAN-D4": 38.4, "LC-ωPBE-D3(BJ)": 42.5, "ωB97M-V in C-PCM": 36.0}, "energy_without_thermal_terms_by_ωB97M-V_kJ_per_mol": -17.6, "centre": "Ge2", "centre's_charge": 1.49, "centre's_neighbours": [{"atoms": "Ge2–O5", "group": "OH(Ge), which leaves", "length_ang": 3.445, "bond_order": 0, "charge": -0.85, "hydrogen_bonds_accepted": 1}, {"atoms": "Ge2–O1", "group": "OH", "length_ang": 1.742, "bond_order": 0.85, "charge": -0.83, "hydrogen_bonds_accepted": 1, "angle_from_the_leaving_atom": 76}, {"atoms": "Ge2–Cl3", "group": "Cl", "length_ang": 2.141, "bond_order": 0.9, "charge": -0.28, "hydrogen_bonds_accepted": 0, "angle_from_the_leaving_atom": 75}, {"atoms": "Ge2–Cl4", "group": "Cl", "length_ang": 2.139, "bond_order": 0.9, "charge": -0.29, "hydrogen_bonds_accepted": 0, "angle_from_the_leaving_atom": 75}, {"atoms": "Ge2–F7", "group": "F", "length_ang": 1.758, "bond_order": 0.63, "charge": -0.56, "hydrogen_bonds_accepted": 0, "angle_from_the_leaving_atom": 179}]}, {"point": "the products' complex", "molecules": "GeH₂O₂Cl₂F⁻ + GeH₄O + H₃O⁺ + H₂O", "free_energy_at_25_C_kJ_per_mol": {"ωB97M-V": 18.5, "PBE0-D3(BJ)": 18.4, "r²SCAN-D4": 7.6, "LC-ωPBE-D3(BJ)": 24.0, "ωB97M-V in C-PCM": 26.1}, "energy_without_thermal_terms_by_ωB97M-V_kJ_per_mol": -49.0, "centre": "Ge2", "centre's_charge": 1.49, "centre's_neighbours": [{"atoms": "Ge2–O5", "group": "OH(Ge), which leaves", "length_ang": 3.757, "bond_order": 0, "charge": -0.81, "hydrogen_bonds_accepted": 1}, {"atoms": "Ge2–O1", "group": "OH", "length_ang": 1.804, "bond_order": 0.72, "charge": -0.82, "hydrogen_bonds_accepted": 1}, {"atoms": "Ge2–Cl3", "group": "Cl", "length_ang": 2.347, "bond_order": 0.61, "charge": -0.5, "hydrogen_bonds_accepted": 0}, {"atoms": "Ge2–Cl4", "group": "Cl", "length_ang": 2.195, "bond_order": 0.82, "charge": -0.35, "hydrogen_bonds_accepted": 0}, {"atoms": "Ge2–F7", "group": "F", "length_ang": 1.85, "bond_order": 0.47, "charge": -0.6, "hydrogen_bonds_accepted": 1}, {"atoms": "Ge2–O8", "group": "OH", "length_ang": 1.813, "bond_order": 0.7, "charge": -0.81, "hydrogen_bonds_accepted": 1}], "imaginary_modes_counted_as_real_per_cm": ["16i"]}], "barrier": {"at_25_C_kJ_per_mol": {"ωB97M-V": 40.9, "PBE0-D3(BJ)": 41.6, "r²SCAN-D4": 38.4, "LC-ωPBE-D3(BJ)": 42.5, "ωB97M-V in C-PCM": 36.0}, "range_over_the_methods_kJ_per_mol": 6.5, "that_range_as_percent_of_ωB97M-V's_barrier": 16, "by_ωB97M-V_it_runs": "from the separate reactants to saddle 3", "its_parts_by_ωB97M-V_kJ_per_mol": {"energy_in_a_vacuum": -48.2, "the_continuum": 30.6, "zero_point_energy": 6.8, "thermal_enthalpy": 1.0, "minus_T_times_entropy": 50.7}, "the_same_rise_by_the_structures'_B3LYP-D4_kJ_per_mol": 43.2}, "rates": [{"celsius": 25, "barrier_by_ωB97M-V_kJ_per_mol": 40.9, "log10_of_the_rate_per_second_with_1_mol_per_L_of_etchant": {"ωB97M-V": 5.6, "PBE0-D3(BJ)": 5.5, "r²SCAN-D4": 6.1, "LC-ωPBE-D3(BJ)": 5.3, "ωB97M-V in C-PCM": 6.5}, "log10_of_the_dilute_rate_constant_from_the_separate_reactants_by_ωB97M-V_L_per_mol_s": 5.6}, {"celsius": 80, "barrier_by_ωB97M-V_kJ_per_mol": 51.1, "log10_of_the_rate_per_second_with_1_mol_per_L_of_etchant": {"ωB97M-V": 5.3, "PBE0-D3(BJ)": 5.2, "r²SCAN-D4": 5.7, "LC-ωPBE-D3(BJ)": 5.1, "ωB97M-V in C-PCM": 6.0}}], "other_minima": [{"point": "intermediate 3", "what": "an adduct", "molecules": "Ge₂H₇O₃Cl₂F + 2 H₂O", "free_energy_at_25_C_kJ_per_mol": {"ωB97M-V": 8.3, "PBE0-D3(BJ)": 23.5, "r²SCAN-D4": 6.8, "LC-ωPBE-D3(BJ)": 19.5, "ωB97M-V in C-PCM": 9.1}, "energy_without_thermal_terms_by_ωB97M-V_kJ_per_mol": -59.9, "centre": "Ge2", "centre's_charge": 1.47, "centre's_neighbours": [{"atoms": "Ge2–O5", "group": "OH(Ge), which leaves", "length_ang": 1.982, "bond_order": 0.43, "charge": -0.76, "hydrogen_bonds_accepted": 0}, {"atoms": "Ge2–O1", "group": "OH", "length_ang": 1.844, "bond_order": 0.64, "charge": -0.86, "hydrogen_bonds_accepted": 1, "angle_from_the_leaving_atom": 89}, {"atoms": "Ge2–Cl3", "group": "Cl", "length_ang": 2.284, "bond_order": 0.69, "charge": -0.46, "hydrogen_bonds_accepted": 0, "angle_from_the_leaving_atom": 172}, {"atoms": "Ge2–Cl4", "group": "Cl", "length_ang": 2.28, "bond_order": 0.69, "charge": -0.45, "hydrogen_bonds_accepted": 0, "angle_from_the_leaving_atom": 91}, {"atoms": "Ge2–F7", "group": "F", "length_ang": 1.831, "bond_order": 0.51, "charge": -0.6, "hydrogen_bonds_accepted": 0, "angle_from_the_leaving_atom": 83}, {"atoms": "Ge2–O9", "group": "OH₂", "length_ang": 2.029, "bond_order": 0.39, "charge": -0.68, "hydrogen_bonds_accepted": 0, "angle_from_the_leaving_atom": 86}]}], "net_reaction": {"about": "That bond's reaction with the neutral reagent, between separate molecules in the continuum with no explicit water, each at 1 mol/L but for water, which is pure. Against eight measured equilibria, ωB97M-V's net reactions are 28 kJ/mol (109%) too favourable for the four in which HF replaces a borate's OH, and 6 (47%) off on average for the rest. Against the NBS tables (Wagman et al., J. Phys. Chem. Ref. Data 11, Suppl. 2, 1982), ωB97M-V in SMD hydrates a lone HF 14 kJ/mol (43%) too weakly, and a water 4 kJ/mol (16%) too strongly, which by itself makes the side with HF too high.", "smiles": "F + [OH][Ge]([Cl])([Cl])[O][GeH3] >> [OH][GeH3] + [OH][Ge]([F])([Cl])[Cl]", "free_energy_at_25_C_kJ_per_mol": {"ωB97M-V": -10.1, "PBE0-D3(BJ)": -8.7, "r²SCAN-D4": -13.7, "LC-ωPBE-D3(BJ)": -8.3, "CCSD(T)": -4.8, "ωB97M-V in C-PCM": -7.1}, "energy_without_thermal_terms_by_ωB97M-V_kJ_per_mol": -1.4}, "other_saddles_or_held_points": {"about": "These are the structures' own B3LYP-D4 energies, with no thermal terms, above the reactants' complex. None is on the paths above.", "list": [{"between": ["intermediate 3", "intermediate 2"], "is_a_saddle": true, "energy_kJ_per_mol": 28.3, "changing_bonds_ang": ["Ge–O 3.04"]}, {"between": ["the products' complex", "intermediate 3"], "is_a_saddle": true, "energy_kJ_per_mol": 40.2, "changing_bonds_ang": ["Ge–O 2.73", "O–H 1.06", "O–H 1.05", "O–H 1.46", "O–H 1.43"]}]}, "starts_in_the_search": 9292, "doubts": ["Some of these results are doubtful; see the notes after them."], "series": ["Ge–OGeH₃, with OH or Cl on the centre, in which what changes is the number of Cl groups on the centre", "GeCl₂(OH)–OGeH₃ with each etchant"], "structures_ang": {"the separate cluster": ["O 2.680 0.138 0.016", "Ge 1.029 0.119 -0.609", "Cl 0.608 1.936 -1.713", "Cl 0.748 -1.526 -1.992", "O 0.010 -0.037 0.787", "Ge -1.814 -0.193 1.002", "H 3.353 0.245 -0.679", "H -2.238 -1.447 0.227", "H -1.949 -0.330 2.520", "H -2.428 1.096 0.440"], "the reactants' complex": ["O -0.861 0.313 1.726", "Ge -1.688 0.740 0.235", "Cl -3.523 -0.389 0.011", "Cl -2.208 2.825 0.419", "O -0.658 0.479 -1.159", "Ge -0.999 0.505 -2.979", "F 2.114 -2.108 0.161", "O 1.969 0.189 -0.445", "O 1.657 1.532 1.882", "O -0.060 -2.190 1.783", "H -0.574 -0.658 1.743", "H -2.062 -0.569 -3.230", "H -1.482 1.924 -3.302", "H 0.377 0.168 -3.557", "H 2.066 -1.087 -0.118", "H 1.046 0.314 -0.777", "H 1.986 0.705 0.407", "H 2.154 1.184 2.638", "H 0.751 1.161 1.977", "H -0.726 -2.783 1.399", "H 0.719 -2.254 1.185"], "saddle 1": ["O 2.150 1.396 2.280", "Ge 1.491 1.381 0.633", "Cl -0.190 2.703 0.255", "Cl 3.116 2.456 -0.387", "O 1.431 -0.110 -0.295", "Ge 1.266 -1.850 0.300", "F -0.158 0.187 1.959", "O -2.352 -0.321 -1.487", "O -2.303 -0.176 1.082", "O 0.050 0.087 -2.672", "H 1.518 0.945 2.868", "H 2.075 -2.613 -0.757", "H -0.224 -2.200 0.260", "H 1.889 -1.926 1.697", "H -1.232 0.018 1.512", "H -2.640 -1.202 -1.771", "H -1.481 -0.167 -1.943", "H -2.882 0.567 1.321", "H -2.294 -0.230 0.059", "H 0.634 0.073 -1.880", "H 0.135 0.982 -3.034"], "intermediate 1": ["O 1.297 1.397 1.434", "Ge 1.518 0.676 -0.208", "Cl 1.497 2.837 -1.153", "Cl 3.505 0.254 -1.059", "O 0.072 0.158 -1.129", "Ge -0.396 0.531 -2.871", "F 1.571 -0.973 0.647", "O -0.378 -2.770 1.146", "O -1.758 -0.717 0.467", "O -1.230 0.855 2.409", "H 1.330 2.367 1.374", "H 0.906 0.633 -3.673", "H -1.240 -0.695 -3.242", "H -1.211 1.829 -2.861", "H 0.448 -2.267 0.962", "H -0.380 -3.510 0.520", "H -1.344 -1.614 0.739", "H -1.627 -0.098 1.285", "H -1.099 -0.356 -0.226", "H -0.292 1.063 2.173", "H -1.188 0.399 3.265"], "saddle 2": ["O 1.224 -0.193 -2.131", "Ge 1.808 -0.452 -0.445", "Cl 0.735 -2.464 -0.392", "Cl 3.774 -1.337 0.001", "O 0.832 0.160 0.990", "Ge 1.076 1.824 1.843", "F 2.594 1.224 -0.479", "O -1.531 -0.115 -2.465", "O -2.898 -0.608 -0.170", "O -1.200 -0.887 1.793", "H 1.562 0.659 -2.457", "H 2.532 1.845 2.302", "H 0.071 1.682 2.990", "H 0.693 2.897 0.825", "H -3.487 0.152 -0.043", "H -1.752 -0.762 -3.151", "H -0.553 -0.178 -2.360", "H -1.095 -1.838 1.955", "H -2.400 -0.420 -1.010", "H -0.102 -0.393 1.350", "H -1.884 -0.795 1.052"], "intermediate 2": ["O -0.637 -1.803 -0.537", "Ge -2.101 -1.023 0.143", "Cl -2.582 -1.075 2.281", "Cl -3.422 0.166 -1.136", "O -0.995 0.563 0.451", "Ge 0.038 1.085 1.929", "F -3.092 -2.539 -0.151", "O -0.067 1.646 -1.666", "O 2.507 0.890 -1.489", "O 2.027 -1.350 -0.010", "H -0.833 -2.713 -0.817", "H 0.623 -0.207 2.499", "H -0.944 1.795 2.861", "H 1.066 2.009 1.276", "H -0.644 0.983 -0.425", "H 0.900 1.401 -1.662", "H -0.431 1.258 -2.477", "H 3.008 1.526 -0.955", "H 2.399 0.092 -0.910", "H 1.063 -1.506 -0.150", "H 2.116 -1.197 0.943"], "saddle 3": ["O -0.055 -1.994 0.937", "Ge -1.691 -1.469 0.643", "Cl -2.467 -0.045 2.041", "Cl -2.104 -0.870 -1.369", "O 0.213 1.358 0.144", "Ge -0.860 2.825 0.082", "F -2.673 -2.911 0.857", "O 1.568 -2.214 -1.367", "O 1.393 -0.122 1.965", "O 1.212 0.383 -2.198", "H 0.526 -1.293 1.405", "H -0.132 3.914 -0.724", "H -2.189 2.425 -0.580", "H -1.040 3.206 1.556", "H 0.990 -2.244 -0.575", "H 1.371 -0.564 -1.956", "H 1.195 -2.873 -1.973", "H 0.984 0.564 1.363", "H 1.124 0.121 2.864", "H 0.544 1.053 -0.740", "H 2.091 0.749 -2.375"], "the products' complex": ["O 0.800 -1.339 -1.182", "Ge -0.389 -0.314 -2.070", "Cl 1.338 0.937 -3.050", "Cl -1.163 -0.979 -4.014", "O 1.037 -0.328 1.405", "Ge 2.612 0.622 1.528", "F -1.726 -1.263 -1.212", "O -1.085 1.184 -1.322", "O -1.118 0.949 1.299", "O -2.861 -0.935 1.220", "H -2.531 -1.216 0.338", "H 2.547 1.218 2.937", "H 3.747 -0.393 1.345", "H 2.590 1.687 0.422", "H 0.973 -0.792 0.536", "H -0.605 1.973 -1.624", "H 1.700 -1.170 -1.509", "H -1.842 0.232 1.406", "H -1.139 1.167 0.314", "H -0.202 0.443 1.417", "H -2.683 -1.681 1.815"], "intermediate 3": ["O 0.058 -1.530 1.495", "Ge 0.325 0.287 1.664", "Cl 1.861 0.143 3.348", "Cl -1.441 0.677 3.053", "O -0.835 0.565 0.081", "Ge -0.850 2.038 -1.069", "F 0.676 2.071 1.451", "O -1.204 -1.906 -0.835", "O 1.835 0.023 0.334", "O 1.215 -1.138 -1.906", "H -0.263 -1.904 2.330", "H 0.601 2.281 -1.483", "H -1.736 1.528 -2.210", "H -1.479 3.164 -0.251", "H 2.258 0.870 0.116", "H -2.031 -2.401 -0.936", "H -1.137 -0.283 -0.347", "H -0.853 -2.095 0.070", "H 1.581 -0.412 -0.555", "H 1.101 -0.481 -2.611", "H 0.315 -1.497 -1.740"]}, "notes_on_the_results": {"doubts": ["For saddle 3: the surface is so flat that the vibrations don't confirm it as a saddle."]}, "run_times": ["search by a learned potential (OrbMol-v2) plus a model of solvation, 2 runs (11 to 21 atoms): 238 to 1,111 s each on 16 vCPUs (AMD EPYC).", "convergence of saddles, with the descents to their ends, by B3LYP-D4 in C-PCM water, in PySCF, 5 runs (21 atoms): 514 to 699 s each on 8 vCPUs (AMD EPYC).", "relaxation of the lowest candidates by B3LYP-D4 in C-PCM water, in PySCF, 5 runs (21 atoms): 368 to 497 s each on 8 vCPUs (AMD EPYC).", "vibrations by B3LYP-D4 in C-PCM water, in PySCF, 9 runs (10 to 21 atoms): 121 to 849 s each on 16 vCPUs (AMD EPYC, Intel Xeon).", "def2-TZVPD single points in PySCF, in four functionals in SMD water, and in ωB97M-V also in C-PCM and a vacuum, 15 runs (2 to 21 atoms): 11 to 963 s each on 4 vCPUs (AMD EPYC, Intel Xeon).", "search by a learned potential (OrbMol-v2) plus a model of solvation, 4 runs (2 to 10 atoms): 11 to 208 s each on 4 vCPUs (AMD EPYC, Intel Xeon).", "relaxation of the lowest candidates by B3LYP-D4 in C-PCM water, in PySCF, 5 runs (2 to 11 atoms): 12 to 227 s each on 4 vCPUs (AMD EPYC).", "vibrations by B3LYP-D4 in C-PCM water, in PySCF, 4 runs (2 to 11 atoms): 7 to 113 s each on 4 vCPUs (AMD EPYC)."]}